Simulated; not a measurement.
{"formula": "Y3CuZn3", "space_group": "C2/m", "property": "plasma frequency and Fermi velocity", "method": {"name": "r²SCAN", "program": "The DFT code and BoltzTraP2 26.3.1", "known_error": "In our tests on 28 metals, its plasma frequencies missed the measured ones by 13% in the median and were mostly too high, most of all in the magnets Fe and FeSn, at 1.7 and 2.6 times the measured."}, "notes": ["BoltzTraP2 interpolated the bands from 1710 irreducible k-points. The sums over the Fermi surface are at 300 K, without spin–orbit coupling. The plasma frequency is Drude's, unscreened. All electrons are taken to have one mean free path λ, which isn't calculated. Correlations that make electrons heavier are left out."], "values": {"plasma_frequency_eV": 2.49, "rms_fermi_velocity_1e5_m_per_s": 2.91, "resistivity_times_mean_free_path_1e-16_ohm_m2": 24.9, "lowest_plasma_frequency_eV": 1.93, "highest_plasma_frequency_eV": 3.01, "resistivity_times_mean_free_path_along_best_axis_1e-16_ohm_m2": 18.8, "resistivity_times_mean_free_path_along_worst_axis_1e-16_ohm_m2": 37.1}, "structure": {"cell": {"a": 9.876, "b": 4.421, "c": 14.535, "beta": 109.22}, "sites": [["Y", "4i", 0.041, 0, 0.3872], ["Y", "4i", 0.1074, 0, 0.9236], ["Y", "4i", 0.2596, 0, 0.2314], ["Cu", "4i", 0.2503, 0, 0.6024], ["Zn", "4i", 0.3642, 0, 0.4558], ["Zn", "4i", 0.3995, 0, 0.9207], ["Zn", "4i", 0.4436, 0, 0.7619]], "relaxed_in": "r²SCAN", "starting_structure": "a calculated one from the Alexandria database"}, "ground_state": {"method": "r²SCAN", "program": "dft", "energy_above_hull_meV_per_atom": 38, "magnetic_order": "none"}, "notes_on_the_results": {"notes": ["The plasma frequency is 3.01 eV along b, 2.40 at 14° from [10−1] and 1.93 at 9° from [101], with a root mean square of 2.49. On their own k-mesh, these sums have 0.60 states per eV and atom at the Fermi level.", "The resistivity times λ is 18.8 × 10⁻¹⁶ Ω m² along b, 24.9 at 8° from [10−1] and 37.1 at 15° from [101], with a harmonic mean of 24.9."]}, "run_times": {"this_property": ["r²SCAN single point with band energies, 8 runs (14 atoms, 162 k-points): from 12 s (bands at 82 k-points) to 51 s (bands at 320 k-points) on 16 vCPUs, summing to 4.7 min.", "BoltzTraP2, band interpolation and Boltzmann transport, 4 runs (14 atoms): from 3 s (11 bands, 82 irreducible k-points) to 12 s (12 bands, 1,710 irreducible k-points) on 4 vCPUs (Intel Xeon), summing to 22 s.", "Together these used 77 vCPU-minutes."]}}